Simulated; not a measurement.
{"formula": "Fe2Ni3", "space_group": "Fdd2", "property": "orbital make-up of the electronic states", "method": {"name": "r²SCAN, with Löwdin's projections of the states", "program": "our DFT code", "known_error": "In our tests on 61 crystals, our DFT code and VASP agreed within 0.05 eV on a centre and 1 point on a share nine times in ten, but another choice of orbitals often changes a share by 10 to 60% of itself, and typically moves a centre by 0.1 eV, or by 0.3 for an early metal's d and 0.7 for a metal's p."}, "notes": ["Our DFT code projects the states on free atoms' orbitals, made orthogonal by Löwdin's method, and our own script averages over energy, so counts and shares are approximate.", "A shell's centre is the mean energy of the middle 80% of its filled states, over all its element's atoms, and its marks are the means around their 10% and 90% points. Its count includes its share of the bonds, so a formally empty shell has one too.", "Energies are from the Fermi level, and states are counted down to −12 eV. A shell may have gaps between its marks, so its centre is a mean and needn't be a level. Weight in a distant band can pull a mark far out, and the centre too.", "Densities of states are of both spins, and are converged to about 5%, except beside narrow peaks and in dips. Those at the Fermi level are averaged over about 0.1 eV, so beside a steep edge they take in its tail.", "The rest of the states lies in shells that aren't named, such as most elements' outer s, or in no orbital, as between the atoms. Most metals' empty p shells aren't projected on, so their neighbours' counts and shares take in part of that weight.", "The remaining notes are on the crystal's structure and ground state.", "r²SCAN puts the magnetic metals Cr, Fe and Co too low in energy beside many of their compounds, so one that has been made can seem unstable, most of all where that element is among its competing phases.", "r²SCAN can give a metal moments that are too large, or that the real one lacks, and can choose the wrong order."], "structure": {"cell": {"a": 8.454, "b": 11.992, "c": 4.428}, "sites": [["Fe", "16b", 0.0291, 0.1983, 0], ["Ni", "8a", 0, 0, 0.0578], ["Ni", "16b", 0.0457, 0.1013, 0.5313]], "relaxed_in": "r²SCAN", "starting_structure": "a calculated one from the Alexandria database"}, "values": {"filled_shells": {"Fe 3d": {"electrons_per_atom": 6.6, "centre_eV": -3.46, "lower_mark_eV": -5.4, "upper_mark_eV": -1.2}, "Ni 3d": {"electrons_per_atom": 8.8, "centre_eV": -2.51, "lower_mark_eV": -4.4, "upper_mark_eV": -1.1}}, "states_at_the_fermi_level_per_eV_per_atom": 0.6, "mean_states_per_eV_per_atom_in_ranges_from_the_fermi_level": {"−1.5 to 0 eV": 0.98, "−0.3 to 0 eV": 0.57, "0 to 0.3 eV": 0.87, "0 to 1.5 eV": 0.96}, "shares_at_the_fermi_level_percent": {"Ni 3d": 45, "Fe 3d": 38, "the rest": 17}, "states_at_the_fermi_level_per_eV_per_atom_of_its_element": {"Fe 3d": 0.57, "Ni 3d": 0.46}}, "ground_state": {"method": "r²SCAN", "program": "our DFT code", "energy_above_hull_meV_per_atom": 95, "magnetic_order": "ferromagnetic"}, "notes_on_the_results": {"notes": ["Within 1.5 eV of the Fermi level the density of states, per eV and atom and averaged over about 0.1 eV, is highest (2.81) at the lower end of that range. Within 1.5 eV of the Fermi level it is lowest (0.54) at −0.40 eV.", "The remaining notes are on the crystal's structure and ground state.", "Another structure of this formula, one from Alexandria in space group C2/m, lies 54 meV per atom below the crystal."]}, "run_times": {"this_property": ["Our DFT code, r²SCAN single point with density of states (10 atoms, 10×10×10 k-mesh, 18×18×18 k-mesh for the density of states, spin-polarised): 4.1 min on 16 vCPUs (AMD EPYC)."]}}